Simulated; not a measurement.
{"formula": "Li3CrH7", "space_group": "Cm", "property": "refractive index and optical absorption", "method": {"name": "r²SCAN by independent particles, moved to HSE06's gap, without excitons, local fields, phonons or spin–orbit coupling", "program": "dft", "known_error": "We have no test on magnets, and in our tests on 54 other crystals with direct gaps over 1.2 eV, it missed the refractive index measured below the gap by 3% on average."}, "notes": ["In a magnet one shift for all transitions is crude, and those within an ion's own shell, which colour many such crystals, are missing.", "HSE06 can open a false gap in a magnetic chalcogenide, pnictide or intermetallic compound of V, Cr, Fe, Co or Ni that is really a metal, or make a real gap far too wide: in one of our tests three times the measured one.", "The onsets share the error of HSE06's gap. In our tests on 44 magnetic insulators of 3d metals, HSE06 missed the measured gap, mostly an edge of absorption, by 0.7 eV on average, and was usually too wide.", "The remaining notes are on the crystal's structure and ground state.", "r²SCAN can choose the wrong magnetic order, or give one to a crystal that really has none."], "caution": "The crystal's structure or ground state is in some doubt; see the notes after the results.", "values": {"refractive_index_at_long_wavelengths": 1.96, "electronic_permittivity": 3.86, "refractive_index_at_589_nm": 2.03, "refractive_index_at_589_nm_by_polarisation": {"at 8° from a": 1.97, "along b": 2.04, "nearly perpendicular to the ab plane": 2.07}, "birefringence_at_long_wavelengths": 0.091, "birefringence_at_589_nm": 0.097, "abbe_number": 22, "onset_of_direct_absorption_at_1_per_μm_eV": 4.1, "onset_above_band_gap_eV": 0.11, "onset_of_direct_absorption_at_10_per_μm_eV": 4.35, "direct_absorption_at_589_nm_per_μm": 0, "efficiency_of_an_ideal_solar_cell_0.5_μm_thick_by_direct_absorption_percent": 0.0}, "structure": {"cell": {"a": 6.567, "b": 6.616, "c": 4.985, "beta": 128.01}, "sites": [["Li", "2a", 0, 0, 0], ["Li", "4b", 0.012, 0.2749, 0.4625], ["Cr", "2a", 0.456, 0, 0.9056], ["H", "2a", 0.1637, 0, 0.5167], ["H", "2a", 0.3199, 0, 0.1041], ["H", "2a", 0.6334, 0, 0.764], ["H", "4b", 0.1698, 0.3564, 0.2258], ["H", "4b", 0.3933, 0.2368, 0.778]], "relaxed_in": "r²SCAN", "starting_structure": "a calculated one from the Alexandria database"}, "ground_state": {"method": "r²SCAN", "program": "dft", "energy_above_hull_meV_per_atom": 49, "magnetic_order": "antiferromagnetic"}, "notes_on_the_results": {"notes": ["Every transition is moved up by 1.02 eV, which makes the least direct gap 3.99 eV, as in HSE06. That is also its band gap.", "The transition across r²SCAN's least direct gap is weak: its Kane energy 2|p|²/m is 0.04 eV, as a mean over polarisations. That is summed over the 2 transitions within about 0.03 eV of the lowest. The first transition at that point whose mean Kane energy is 1 eV or more lies 1.76 eV higher.", "Some polarisation reaches 1 per μm at 4.07 eV, and at 4.24 eV all of them do, a spread of 0.17 eV. The first polarisation lies at 55° from c and the last at 23° from c, 79° apart.", "Up to 11 eV, the mean ε₂, smoothed by 0.1 eV, has peaks of 1.2 at 4.4 eV and 7.4 at 6.6 eV.", "The remaining notes are on the crystal's structure and ground state.", "Without a U, the gap in r²SCAN of a compound with moments on an open d shell can be several times too narrow."]}, "run_times": {"this_property": ["HSE06 single point with band energies (22 atoms, 40 k-points, bands at 7 k-points, spin-polarised): 32 s on 16 vCPUs (Intel Xeon).", "r²SCAN single point with independent-particle optics (22 atoms, 224 k-points, 87 bands, k·p interpolation between the k-points, spin-polarised): 77 s on 16 vCPUs (Intel Xeon).", "r²SCAN single point with independent-particle optics (22 atoms, 224 k-points, 1 k-point for the optics, 40 empty bands, spin-polarised): 65 s on 16 vCPUs (Intel Xeon).", "Together these used 46 vCPU-minutes."]}}